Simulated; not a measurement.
{"formula": "AgSbF6", "space_group": "Ia-3", "property": "point defect", "of": {"defect": "Ge on Sb's site"}, "method": {"name": "HSE06 supercell at one k-point, with the atoms held where r²SCAN left them after a search in PBEsol, and corrected for its size", "program": "VASP 6.6.1, with our DFT code for the band gap and the permittivities, and pydefect 0.10.1 for the correction", "known_error": "Only two deep acceptors' levels were checked, which were 0.06 and 0.13 eV deeper than measured; it binds localised holes less deeply than our study in r²SCAN, by up to 2 eV in the widest gaps."}, "notes": ["Only the nearest neighbours are listed, so longer bonds may be left out.", "The remaining notes are on the crystal's structure and ground state.", "r²SCAN puts Cu's and Ag's filled d levels too high, so such a compound's gap is typically 1 to 2 eV too narrow, and can close.", "With spin–orbit coupling a gap in r²SCAN is usually too narrow, so it needn't be nearer the real one than the gap without."], "caution": "Some of these results are doubtful; see the notes after them.", "values": {"host_band_gap_eV": 3.73, "stable_charges": [0, -1], "further_charges_may_be_stable": true, "transition_levels": [{"charges": "0/-1", "above_valence_band_eV": null, "below_conduction_band_eV": null}]}, "structure": {"cell": {"a": 9.72}, "sites": [["Ag", "8a", 0, 0, 0], ["Sb", "8b", 0.25, 0.25, 0.25], ["F", "48e", 0.1039, 0.1361, 0.3118]], "relaxed_in": "r²SCAN", "starting_structure": "a measured one from the Crystallography Open Database"}, "ground_state": {"method": "r²SCAN", "program": "our DFT code", "energy_above_hull_meV_per_atom": 0, "magnetic_order": "none"}, "notes_on_the_results": {"notes": ["Charges from +1 to −1 were calculated, in a supercell of 64 atoms whose images lie 9.7 Å apart. There, at one mean-value k-point, away from Γ, VASP relaxed twelve defect structures with PBEsol, and then, with r²SCAN, the best at each charge that the defect held. A relaxation stops, often at its first step in the second functional, once it is predicted to gain under 4 meV more in the first or 8 meV in the second, and that gain is counted. One that runs out of steps may have up to 50 meV left. The size correction (after Kumagai and Oba) uses a static permittivity taken as 10.2. In our DFT code's perturbation theory with r²SCAN a polar vibration is too near zero in frequency to fix the permittivity, and that vibration is taken as real and very soft.", "VASP then ran HSE06 on two of the defect's structures and on the perfect cell, with the atoms held. Those are the states that were stable in r²SCAN or might become so, and the hybrid hasn't tested any other charge. The valence-band top is the perfect cell's highest level, moved by r²SCAN's step from its k-point to the true top, and the gap of 3.7 eV is HSE06's by our DFT code. These values leave out spin–orbit coupling, which narrows the ground state's gap by 0.15 eV.", "As the Fermi level rises through the gap, the defect's charge goes from 0 to −1. (0/−1) isn't settled: at a charge of 0, the study in r²SCAN, with self-interaction taken out, traps its hole, and the hybrid binds it less than that study does, and by under 0.6 eV if at all, on a structure from that study. It isn't known whether the defect can turn positive.", "Counting from the valence-band top, the study from r²SCAN's energies, in the same gap, has (0/−1) at 1.46 eV. That study's energy at a charge of 0 isn't plain r²SCAN's, whose self-interaction tends to spread a carrier. The trapped hole's energy is taken from its orbital, as calculated in the same structure without that carrier.", "At a charge of −1, it has 6 F at 1.82 Å, where Sb had 6 F at 1.90 Å.", "With self-interaction taken out, the study in r²SCAN traps a hole 1.46 eV from the valence-band top, at a charge of 0. Methods can differ by half an eV or more on such a carrier, even on one structure.", "These further numbers aren't settled. A state at a charge of 0 isn't counted, since a carrier is bound less than in r²SCAN with its self-interaction taken out. If it is counted, then by HSE06's own states, at 0 and −1, (0/−1) lies 0.18 eV above the valence-band top. The energy of so spread a hole depends on the cell. At its one k-point, the perfect crystal's highest filled level lies 0.01 eV below the valence-band top, and the hole gains up to 0.14 eV by exchange with itself.", "No starting structure put a second hole into the first one's distortion, so a state with two may lie lower than any here, which would deepen its level or add one.", "HSE06 often makes so wide a gap too narrow, by a few tenths of an eV or, in the widest, by over 2 eV, so levels may lie further from one edge or both than is given, and one just inside the true gap may be missed.", "The remaining notes are on the crystal's structure and ground state.", "Learned potentials relaxed some other structures of this formula and put them higher, and DFT didn't calculate them, so one may still be lower.", "The ground state's band edges weren't searched for again with spin–orbit coupling, so its gap with that may be too wide."]}, "run_times": {"this_property": ["Our DFT code, r²SCAN single point (32 atoms, 5×5×5 k-mesh): 13 s on 16 vCPUs (Intel Xeon).", "Our DFT code, HSE06 single point (32 atoms, 3×3×3 k-mesh): 46 s on 16 vCPUs (Intel Xeon).", "Our DFT code, r²SCAN single point with band energies (32 atoms, 4×4×4 k-mesh, bands at 4 k-points): 21 s on 4 vCPUs (Intel Xeon).", "Our DFT code, r²SCAN DFPT Γ-point phonons, permittivity and Born charges with their ground state (32 atoms, 32 k-points, further k-points of its own for the field's response): 2.2 min on 16 vCPUs (AMD EPYC).", "pydefect, finite-size charge corrections, 20 runs: 2 to 4 s each on 4 vCPUs, summing to 44 s.", "Its runs, timed or not, include those on the perfect crystal, and the semilocal search for the defect's structures."]}}